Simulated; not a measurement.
{"formula": "BiAlBr6", "space_group": "P-1", "property": "relaxed structure and formation energy", "method": {"name": "r²SCAN+rVV10", "program": "dft", "known_error": "On crystals of molecules or chains in our tests, it missed measured formation enthalpies by 0.07 eV per atom and volumes by 3% on average. Its competing phases and elements may have used any of our builds. Put on one zero, their energies agreed within 0.13 meV per atom in nine of ten, but about one magnetic run in fifty ended in another state."}, "notes": ["A learned potential took the relaxation's first steps, and DFT finished it. No distortion of lower symmetry was looked for, except any that an order of spins or orbitals brings, so the crystal may be unstable against one.", "The values with spin–orbit coupling rest on a further run, with no atom moved. All the others leave it out. In our tests on four compounds of Pb, formation energies lay 0.12 eV per atom below measured enthalpies on average without the coupling, and 0.03 below with it.", "The hull is built from a list of measured and predicted phases of these elements, in the same method. Most of those were relaxed by a learned potential and then loosely by DFT, which in a few left the potential's cell as it was.", "Without spin–orbit coupling, which lowers free atoms of Tl, Pb, Bi and Po, the cohesive energy is too high.", "A label such as Br1 counts that element's sites, in the structure's order.", "Our list of phases has no other structure of this formula, so none was compared.", "Without spin–orbit coupling, the gap in r²SCAN+rVV10 of a compound of Pb, Bi or Po can be far wider than the real one, as it is in PbTe and Bi₂Te₃.", "With spin–orbit coupling a gap in r²SCAN+rVV10 is usually too narrow, so it needn't be nearer the real one than the gap without."], "values": {"formation_energy_eV_per_atom": -1.028, "energy_above_hull_meV_per_atom": 1, "cohesive_energy_eV_per_atom": 2.93, "band_gap_eV": 3.04, "gap_is_direct": true, "least_direct_gap_eV": 3.04, "density_g_per_cm3": 4.57, "volume_Å3_per_atom": 32.52, "magnetic_order": "none", "formation_energy_with_spin_orbit_eV_per_atom": -0.985, "band_gap_with_spin_orbit_eV": 2.25, "least_direct_gap_with_spin_orbit_eV": 2.25, "dimensions_of_bonding": 1, "is_polar": false, "nearest_neighbours_Å": {"Al–Br": 2.29, "Bi–Br": 2.6}, "neighbours": {"Bi": "7 Br at 2.60 to 3.43 Å", "Al": "4 Br (2 at 2.29 and 2 at 2.34 Å) [AlBr₄ tetrahedron, angles 105 to 116°]", "Br1, Br4, Br5 and Br6": "1 Al at 2.29 to 2.34 Å and 1 Bi at 3.08 to 3.43 Å (Al–Br–Bi 89 to 112°)", "Br2": "2 Bi at 2.82 and 2.86 Å (99° apart)", "Br3": "1 Bi at 2.60 Å"}, "lowest_mixture_of_other_formulas": [{"formula": "AlBr3", "space_group": "C2/m", "share_of_atoms": 0.5, "formation_energy_eV_per_atom": -1.246, "structure_is_by_analogy": true}, {"formula": "BiBr3", "space_group": "C2/m", "share_of_atoms": 0.5, "formation_energy_eV_per_atom": -0.814, "structure_is_from": "the Materials Project"}], "energy_above_that_mixture_meV_per_atom": 1}, "measured": ["Measured at an unlisted temperature: a = 7.693 Å, b = 7.706 Å, c = 9.739 Å, α = 104.19°, β = 102.65° and γ = 99.46° (Zeitschrift für Kristallographie 220, 147, 2005; COD 8103897). The relaxed volume is 2.1% smaller. In the measured cell, the relaxed fractional coordinates put every atom within 0.09 Å of its measured place.", "Measured: volume 33.22 Å³/atom (diffraction)."], "structure": {"cell": {"a": 7.604, "b": 7.715, "c": 9.662, "alpha": 103.99, "beta": 102.38, "gamma": 100.58}, "sites": [["Bi", "2i", 0.0196, 0.1968, 0.2075], ["Al", "2i", 0.2253, 0.3198, 0.6563], ["Br", "2i", 0.0869, 0.7588, 0.4597], ["Br", "2i", 0.2033, 0.9328, 0.0936], ["Br", "2i", 0.2102, 0.469, 0.1444], ["Br", "2i", 0.3194, 0.6314, 0.7926], ["Br", "2i", 0.3186, 0.1559, 0.8154], ["Br", "2i", 0.3672, 0.2589, 0.464]], "relaxed_in": "r²SCAN+rVV10", "before_relaxation": {"source": "a measured one from the Crystallography Open Database", "space_group": "P-1", "cell": {"a": 7.693, "b": 7.706, "c": 9.739, "alpha": 104.19, "beta": 102.65, "gamma": 99.46}, "sites": [["Bi", "2i", 0.0229, 0.1969, 0.2042], ["Al", "2i", 0.2237, 0.3188, 0.6563], ["Br", "2i", 0.0833, 0.7556, 0.4524], ["Br", "2i", 0.2041, 0.935, 0.0919], ["Br", "2i", 0.2046, 0.4584, 0.1384], ["Br", "2i", 0.316, 0.6264, 0.791], ["Br", "2i", 0.3215, 0.1518, 0.8076], ["Br", "2i", 0.3587, 0.2626, 0.4628]]}}, "notes_on_the_results": {"notes": ["Through its 7 Br, Bi shares edges with 1 Bi and 1 Al, and corners with 2 Al. Through its 4 Br, Al shares an edge with 1 Bi, and corners with 2 Bi.", "The strongest bonds, judged by their lengths, form chains, and the shortest contact between those is Bi–Br at 3.31 Å.", "The formation energy is relative to rhombohedral Bi, fcc Al and solid Br₂.", "The AlBr₃ in the mixture lies 26 meV per atom below a measured form, which is in space group P2_1/c (COD 1557154).", "No moments survive from a start with parallel spins.", "The band gap is direct, at Γ."]}, "run_times": {"relaxation_and_ground_state": ["r²SCAN+rVV10 single point (16 atoms, 18 k-points, spin-polarised): 9 s on 16 vCPUs (AMD EPYC).", "r²SCAN+rVV10 single point (16 atoms, 12 k-points): 10 s on 4 vCPUs (AMD EPYC).", "r²SCAN+rVV10 relaxation, 2 runs (16 atoms): 15 s (96 k-points, 2 steps) and 17 s (18 k-points, 9 steps) on 16 vCPUs (AMD EPYC).", "r²SCAN+rVV10 single point with band energies, 2 runs (16 atoms, 18 k-points): 7 s (bands at 7 k-points) and 19 s (bands at 106 k-points) on 16 vCPUs (AMD EPYC).", "r²SCAN+rVV10+SOC single point with band energies, 2 runs (16 atoms, 12 k-points): 11 s (with a search for the band edges over many further k-points) and 13 s (bands at 11 k-points) on 16 vCPUs (AMD EPYC).", "Together these used 25 vCPU-minutes."]}}